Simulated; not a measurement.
{"formula": "SrPt5Ge2", "space_group": "Immm", "property": "relaxed structure and formation energy", "method": {"name": "r²SCAN", "program": "our DFT code", "known_error": "On alloys and other crystals with few anions or none in our tests, it missed measured formation enthalpies by 0.05 eV per atom and volumes by 1.5% on average. Its competing phases and elements may have used any of our builds. Put on one zero, their energies agreed within 0.13 meV per atom in nine of ten, but about one magnetic run in fifty ended in another state."}, "notes": ["A learned potential took the relaxation's first steps, and DFT finished it. No distortion of lower symmetry was looked for, except any that an order of spins or orbitals brings, so the crystal may be unstable against one.", "The values with spin–orbit coupling rest on a further run, with no atom moved. All the others leave it out. In our tests on six compounds, our DFT code and VASP differed by 0.01 eV per atom on average in the coupling's effect on the formation energy.", "The hull is built from a list of measured and predicted phases of these elements, in the same method. Most of those were relaxed by a learned potential and then loosely by DFT, which in a few left the potential's cell as it was.", "In our tests the cohesive energies of 22 transition metals missed by 0.4 eV per atom on average, and a compound carries its elements' errors in proportion.", "The states at the Fermi level are averaged over about 0.1 eV.", "A label such as Pt1 counts that element's sites, in the structure's order.", "The formation energy is relative to fcc Sr (ferromagnetic in r²SCAN, unlike the real metal; the moments lower that metal by about 8 meV per Sr atom), fcc Pt and diamond Ge.", "Our list of phases has no other structure of this formula, so none was compared."], "values": {"formation_energy_eV_per_atom": -0.67, "energy_above_hull_meV_per_atom": 6, "cohesive_energy_eV_per_atom": 5.41, "band_gap_eV": 0.0, "states_at_fermi_level_per_eV_per_atom": 0.31, "unenhanced_sommerfeld_coefficient_mJ_per_K2_per_mol_of_atoms": 0.72, "density_g_per_cm3": 14.14, "volume_Å3_per_atom": 17.74, "magnetic_order": "none", "formation_energy_with_spin_orbit_eV_per_atom": -0.635, "band_gap_with_spin_orbit_eV": 0.0, "states_at_fermi_level_with_spin_orbit_per_eV_per_atom": 0.31, "dimensions_of_bonding": 3, "is_polar": false, "nearest_neighbours_Å": {"Pt–Ge": 2.42, "Sr–Ge": 3.19}, "neighbours": {"Sr": "4 Ge at 3.19 Å and 10 Pt (8 at 3.31 and 2 at 3.60 Å)", "Pt1": "2 Ge at 2.46 Å (180° apart), 8 Pt at 2.84 Å and 2 Sr at 3.60 Å", "Pt2": "3 Ge (1 at 2.42 and 2 at 2.64 Å), 6 Pt at 2.80 to 2.95 Å and 2 Sr at 3.31 Å", "Ge": "7 Pt (2 at 2.42, 1 at 2.46 and 4 at 2.64 Å) and 2 Sr at 3.19 Å"}, "shortest_distances_of_other_pairs_Å": {"Sr–Sr": 3.99, "Ge–Ge": 3.99}, "lowest_mixture_of_other_formulas": [{"formula": "SrPt3Ge", "space_group": "Cmcm", "share_of_atoms": 0.625, "formation_energy_eV_per_atom": -0.825, "structure_is_by_analogy": true}, {"formula": "Pt2Ge", "space_group": "I4/mmm", "share_of_atoms": 0.375, "formation_energy_eV_per_atom": -0.428, "structure_is_by_analogy": true}], "energy_above_that_mixture_meV_per_atom": 6}, "structure": {"cell": {"a": 3.992, "b": 7.198, "c": 9.881}, "sites": [["Sr", "2a", 0, 0, 0], ["Pt", "2d", 0.5, 0, 0.5], ["Pt", "8l", 0, 0.1948, 0.3524], ["Ge", "4j", 0.5, 0, 0.2514]], "relaxed_in": "r²SCAN", "before_relaxation": {"source": "a calculated one from the Alexandria database", "space_group": "Immm", "cell": {"a": 4.021, "b": 7.243, "c": 10.006}, "sites": [["Sr", "2a", 0, 0, 0], ["Pt", "2d", 0.5, 0, 0.5], ["Pt", "8l", 0, 0.1951, 0.3531], ["Ge", "4j", 0.5, 0, 0.2516]]}}, "notes_on_the_results": {"notes": ["The relaxed crystal is itself among the listed phases, one from Alexandria.", "No lower state came from starting with parallel spins."]}, "run_times": {"relaxation_and_ground_state": ["The learned potential PET-MAD, first guess at the structure, which DFT may not use (8 atoms): 10 s on 4 vCPUs (AMD EPYC).", "Our DFT code, r²SCAN single point, 5 runs (8 atoms): from 7 s (72 k-points, spin-polarised) to 22 s (640 k-points) on 4 vCPUs (Intel Xeon), summing to 71 s.", "Our DFT code, r²SCAN relaxation (8 atoms, 288 k-points, 6 steps): 25 s on 4 vCPUs (Intel Xeon).", "Our DFT code, r²SCAN single point with band energies (8 atoms, 320 k-points, bands at 286 k-points): 36 s on 4 vCPUs (Intel Xeon 6975P-C).", "Our DFT code, r²SCAN single point with density of states (8 atoms, 135 k-points, 1,080-point k-mesh for the density of states): 18 s on 4 vCPUs (Intel Xeon Platinum 8488C).", "Our DFT code, r²SCAN+SOC single point with density of states (8 atoms, 135 k-points, 1,080-point k-mesh for the density of states): 1.8 min on 4 vCPUs (Intel Xeon Platinum 8175M).", "Together these used 18 vCPU-minutes."]}}